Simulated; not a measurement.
{"series": "The ions of ZrBrₙ, in the gas", "what_changes": "the number of Br ligands, n", "about": "These values are gathered from the members' own records, and the series may have further members that aren't given here. A pair of members is compared in the methods that have both. The methods disagree on it if two put it in opposite orders, each by more than any stated margin, and it's otherwise too close to tell if one is within that margin. Signs are counted likewise. A percentage is null where the mean size is within the margin. Agreement between methods doesn't show that they're right.", "quantities": [{"quantity": "the vertical ionisation energy, in eV", "methods_and_checks": ["Single points in PySCF, in a triple-zeta basis with diffuse functions (quadruple zeta for CCSD(T)), on ωB97X-D3(BJ) structures, with a shared spin–orbit shift and, unless the value is vertical, zero-point energy. A member may never have been made. The check that follows covers only the members that are marked as within it. On 24 measured vertical ionisation energies of transition metals' compounds (d⁰ and d¹⁰ halides and oxides, metallocenes and two carbonyls), ωB97M-V is off by a mean of 0.22 eV (2.3%), which passes the limit of 5% that was set beforehand, as do its trends."], "members": [{"member": "ZrBr", "note": "It's within the check. The doublet of ZrBr lies too close to its quartet to be sure of its spin.", "ωB97M-V": 6.59, "PBE0-D3(BJ)": 6.69, "r²SCAN-D4": 6.72, "B2GP-PLYP-D3(BJ)": 6.52, "CCSD(T)": 6.55}, {"member": "ZrBr2", "note": "It's within the check. The lowest state of ZrBr2⁺ at the neutral's structure differs from the neutral's by more than one electron's orbital, so a spectrum's first strong band may be another's.", "ωB97M-V": 7.39, "PBE0-D3(BJ)": 7.45, "r²SCAN-D4": 7.49, "B2GP-PLYP-D3(BJ)": 7.43, "CCSD(T)": 7.51}, {"member": "ZrBr3", "note": "It's within the check.", "ωB97M-V": 7.93, "PBE0-D3(BJ)": 7.83, "r²SCAN-D4": 7.77, "B2GP-PLYP-D3(BJ)": 7.77, "CCSD(T)": 7.85}, {"member": "ZrBr4", "note": "It's within the check.", "ωB97M-V": 10.86, "PBE0-D3(BJ)": 10.39, "r²SCAN-D4": 10.16, "B2GP-PLYP-D3(BJ)": 10.66, "CCSD(T)": 10.84}], "agreement": {"margin": 0.05, "all methods": {"on_each_member's_sign": {"agree": 4, "disagree": 0}, "on_each_pair's_order": {"agree": 6, "disagree": 0}}, "PBE0-D3(BJ) against ωB97M-V": {"on_each_member's_sign": {"agree": 4, "disagree": 0}, "on_each_pair's_order": {"agree": 6, "disagree": 0}, "mean_difference": -0.102, "mean_absolute_difference_as_percent_of_the_mean_size": 2.2, "mean_absolute_difference_in_changes_between_members_as_percent_of_their_mean_size": 14.0}, "r²SCAN-D4 against ωB97M-V": {"on_each_member's_sign": {"agree": 4, "disagree": 0}, "on_each_pair's_order": {"agree": 6, "disagree": 0}, "mean_difference": -0.157, "mean_absolute_difference_as_percent_of_the_mean_size": 3.3, "mean_absolute_difference_in_changes_between_members_as_percent_of_their_mean_size": 20.6}, "B2GP-PLYP-D3(BJ) against ωB97M-V": {"on_each_member's_sign": {"agree": 4, "disagree": 0}, "on_each_pair's_order": {"agree": 6, "disagree": 0}, "mean_difference": -0.0975, "mean_absolute_difference_as_percent_of_the_mean_size": 1.4, "mean_absolute_difference_in_changes_between_members_as_percent_of_their_mean_size": 6.1}, "CCSD(T) against ωB97M-V": {"on_each_member's_sign": {"agree": 4, "disagree": 0}, "on_each_pair's_order": {"agree": 6, "disagree": 0}, "mean_difference": -0.005, "mean_absolute_difference_as_percent_of_the_mean_size": 0.8, "mean_absolute_difference_in_changes_between_members_as_percent_of_their_mean_size": 4.6}}}, {"quantity": "the adiabatic ionisation energy, in eV", "methods_and_checks": ["Single points in PySCF, in a triple-zeta basis with diffuse functions (quadruple zeta for CCSD(T)), on ωB97X-D3(BJ) structures, with a shared spin–orbit shift and, unless the value is vertical, zero-point energy. A member may never have been made. Each ion has the lowest form that any start reached. Other isomers weren't searched for, and may lie lower. The check that follows covers only the members that are marked as within it. On 23 measured adiabatic ionisation energies of transition metals' compounds (small oxides, carbonyls, Cp compounds and three monofluorides), ωB97M-V is off by a mean of 0.22 eV (2.9%), which passes the limit of 5% that was set beforehand, as do its trends."], "members": [{"member": "ZrBr", "note": "The doublet of ZrBr lies too close to its quartet to be sure of its spin.", "ωB97M-V": 6.49, "PBE0-D3(BJ)": 6.57, "r²SCAN-D4": 6.62, "B2GP-PLYP-D3(BJ)": 6.42, "CCSD(T)": 6.45}, {"member": "ZrBr2", "ωB97M-V": 7.15, "PBE0-D3(BJ)": 7.12, "r²SCAN-D4": 7.1, "B2GP-PLYP-D3(BJ)": 7.12, "CCSD(T)": 7.18}, {"member": "ZrBr3", "ωB97M-V": 7.75, "PBE0-D3(BJ)": 7.62, "r²SCAN-D4": 7.59, "B2GP-PLYP-D3(BJ)": 7.59, "CCSD(T)": 7.7}, {"member": "ZrBr4", "ωB97M-V": 10.37, "PBE0-D3(BJ)": 10.21, "r²SCAN-D4": 10.2, "B2GP-PLYP-D3(BJ)": 10.35, "CCSD(T)": 10.45}], "agreement": {"margin": 0.05, "all methods": {"on_each_member's_sign": {"agree": 4, "disagree": 0}, "on_each_pair's_order": {"agree": 6, "disagree": 0}}, "PBE0-D3(BJ) against ωB97M-V": {"on_each_member's_sign": {"agree": 4, "disagree": 0}, "on_each_pair's_order": {"agree": 6, "disagree": 0}, "mean_difference": -0.06, "mean_absolute_difference_as_percent_of_the_mean_size": 1.3, "mean_absolute_difference_in_changes_between_members_as_percent_of_their_mean_size": 6.7}, "r²SCAN-D4 against ωB97M-V": {"on_each_member's_sign": {"agree": 4, "disagree": 0}, "on_each_pair's_order": {"agree": 6, "disagree": 0}, "mean_difference": -0.0625, "mean_absolute_difference_as_percent_of_the_mean_size": 1.6, "mean_absolute_difference_in_changes_between_members_as_percent_of_their_mean_size": 8.3}, "B2GP-PLYP-D3(BJ) against ωB97M-V": {"on_each_member's_sign": {"agree": 4, "disagree": 0}, "on_each_pair's_order": {"agree": 6, "disagree": 0}, "mean_difference": -0.07, "mean_absolute_difference_as_percent_of_the_mean_size": 0.9, "mean_absolute_difference_in_changes_between_members_as_percent_of_their_mean_size": 3.8}, "CCSD(T) against ωB97M-V": {"on_each_member's_sign": {"agree": 4, "disagree": 0}, "on_each_pair's_order": {"agree": 6, "disagree": 0}, "mean_difference": 0.005, "mean_absolute_difference_as_percent_of_the_mean_size": 0.6, "mean_absolute_difference_in_changes_between_members_as_percent_of_their_mean_size": 3.8}}}, {"quantity": "the adiabatic electron affinity, in eV", "methods_and_checks": ["Single points in PySCF, in a triple-zeta basis with diffuse functions (quadruple zeta for CCSD(T)), on ωB97X-D3(BJ) structures, with a shared spin–orbit shift and, unless the value is vertical, zero-point energy. A member may never have been made. Each ion has the lowest form that any start reached. Other isomers weren't searched for, and may lie lower. The check that follows covers only the members that are marked as within it. On 36 measured adiabatic electron affinities of transition metals' compounds (mostly oxides and carbonyls, with only two halides), ωB97M-V is off by a mean of 0.20 eV (9.8%), which passes the limit of 12% that was set beforehand, as do its trends."], "members": [{"member": "ZrBr", "note": "The doublet of ZrBr lies too close to its quartet to be sure of its spin. In the reference determinant of B2GP-PLYP-D3(BJ), ZrBr⁻ is a mixture of spins (⟨S²⟩ is 2.22, against 2.00 for a pure triplet), which makes B2GP-PLYP-D3(BJ) less sure.", "ωB97M-V": 1.18, "PBE0-D3(BJ)": 0.99, "r²SCAN-D4": 0.94, "B2GP-PLYP-D3(BJ)": 1.13, "CCSD(T)": 1.35}, {"member": "ZrBr2", "note": "The methods disagree on the spin of ZrBr2⁻: the quartet is lower in PBE0-D3(BJ) and r²SCAN-D4, by up to 0.22 eV. The relaxed ZrBr2⁻ is taken as the doublet in every method. In r²SCAN-D4 the vertical affinity is above the adiabatic one, by up to 0.10 eV in electronic energy, which a method's own lowest structures and states couldn't give. These are single points on ωB97X-D3(BJ)'s, so at least one of the two values is poor there.", "ωB97M-V": 1.64, "PBE0-D3(BJ)": 1.34, "r²SCAN-D4": 1.19, "B2GP-PLYP-D3(BJ)": 1.53, "CCSD(T)": 1.66}, {"member": "ZrBr3", "note": "The singlet of ZrBr3⁻ lies too close to its triplet to be sure of its spin.", "ωB97M-V": 1.55, "PBE0-D3(BJ)": 1.52, "r²SCAN-D4": 1.48, "B2GP-PLYP-D3(BJ)": 1.41, "CCSD(T)": 1.48}, {"member": "ZrBr4", "ωB97M-V": 1.93, "PBE0-D3(BJ)": 1.78, "r²SCAN-D4": 1.69, "B2GP-PLYP-D3(BJ)": 1.67, "CCSD(T)": 1.78}], "agreement": {"margin": 0.05, "all methods": {"on_each_member's_sign": {"agree": 4, "disagree": 0}, "on_each_pair's_order": {"agree": 5, "disagree": 1}}, "PBE0-D3(BJ) against ωB97M-V": {"on_each_member's_sign": {"agree": 4, "disagree": 0}, "on_each_pair's_order": {"agree": 5, "disagree": 1}, "mean_difference": -0.167, "mean_absolute_difference_as_percent_of_the_mean_size": 10.6, "mean_absolute_difference_in_changes_between_members_as_percent_of_their_mean_size": 36.3}, "r²SCAN-D4 against ωB97M-V": {"on_each_member's_sign": {"agree": 4, "disagree": 0}, "on_each_pair's_order": {"agree": 5, "disagree": 1}, "mean_difference": -0.25, "mean_absolute_difference_as_percent_of_the_mean_size": 15.9, "mean_absolute_difference_in_changes_between_members_as_percent_of_their_mean_size": 48.7}, "B2GP-PLYP-D3(BJ) against ωB97M-V": {"on_each_member's_sign": {"agree": 4, "disagree": 0}, "on_each_pair's_order": {"agree": 6, "disagree": 0}, "mean_difference": -0.14, "mean_absolute_difference_as_percent_of_the_mean_size": 8.9, "mean_absolute_difference_in_changes_between_members_as_percent_of_their_mean_size": 28.2}, "CCSD(T) against ωB97M-V": {"on_each_member's_sign": {"agree": 4, "disagree": 0}, "on_each_pair's_order": {"agree": 6, "disagree": 0}, "mean_difference": -0.0075, "mean_absolute_difference_as_percent_of_the_mean_size": 6.5, "mean_absolute_difference_in_changes_between_members_as_percent_of_their_mean_size": 44.9}}}, {"quantity": "the peak of the total cross section for ionisation by electrons, in Å²", "methods_and_checks": ["The binary-encounter-Bethe (BEB) model, on PySCF's Hartree–Fock orbitals with its threshold moved to DFT's ionisation energy, or on G₀W₀'s levels from ωB97X-D3(BJ). Both have core potentials beyond Ne. On 1 measured peak cross section of a transition metal's compound, BEB on Hartree–Fock's levels is off by 0.30 Å² (2.0%), but that is too few to judge."], "members": [{"member": "ZrBr", "note": "The doublet of ZrBr lies too close to its quartet to be sure of its spin.", "BEB on Hartree–Fock's levels": 11.4, "BEB on G₀W₀'s levels": 11.8}, {"member": "ZrBr2", "BEB on Hartree–Fock's levels": 12.9, "BEB on G₀W₀'s levels": 14.3}, {"member": "ZrBr3", "BEB on Hartree–Fock's levels": 15.7, "BEB on G₀W₀'s levels": 17.4}, {"member": "ZrBr4", "BEB on Hartree–Fock's levels": 18.8, "BEB on G₀W₀'s levels": 20.9}], "agreement": {"BEB on G₀W₀'s levels against BEB on Hartree–Fock's levels": {"on_each_member's_sign": {"agree": 4, "disagree": 0}, "on_each_pair's_order": {"agree": 6, "disagree": 0}, "mean_difference": 1.4, "mean_absolute_difference_as_percent_of_the_mean_size": 9.5, "mean_absolute_difference_in_changes_between_members_as_percent_of_their_mean_size": 21.6}}}, {"quantity": "the mean static electronic polarisability, in Å³", "methods_and_checks": ["ωB97M-V without its VV10 term, in PySCF, with all electrons in x2c-TZVPPall and diffuse functions. The polarisability is the electronic part alone, from the dipole in small static fields. The check that follows covers only the members that are marked as within it. On 16 measured polarisabilities (of hydrides, halides, three metallocenes and OsO4), ωB97M-V is off by a mean of 0.31 Å³ (3.6%), which passes the limit of 6% that was set beforehand, as do its trends."], "members": [{"member": "ZrBr", "note": "The doublet of ZrBr lies too close to its quartet to be sure of its spin.", "ωB97M-V": 18.8}, {"member": "ZrBr2", "ωB97M-V": 15.8}, {"member": "ZrBr3", "ωB97M-V": 16.1}, {"member": "ZrBr4", "ωB97M-V": 19.0}]}]}